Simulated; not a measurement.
{"formula": "In2SeS", "space_group": "R3m", "property": "Seebeck coefficient against doping and temperature", "of": {"carriers": "electrons"}, "method": {"name": "Boltzmann equation at a constant relaxation time, on HSE06's bands with spin–orbit coupling, as our own script fitted them to its levels and r²SCAN's", "program": "The DFT code and BoltzTraP2 26.3.1", "known_error": "In our tests on 16 doped crystals with gaps under 1 eV in r²SCAN, it missed 66 measured coefficients by 20 μV/K in the median, and nine in ten by under 70."}, "notes": ["BoltzTraP2 interpolated the bands from 603 k-points that symmetry leaves distinct, and misses further points near the edges by about 1 meV.", "The undoped values hang on the gap, and the coefficient above all on the assumption that electrons and holes have the same relaxation time. At 300 K they hold only for a perfect crystal, since a real one's defects can outnumber so few carriers.", "Each mass is that of one parabolic band with as many electrons and the same conductivity or Seebeck coefficient. Those are of the electrons alone, and count the undoped crystal's own among them.", "The values without an axis are for grains of all orientations side by side.", "While one sign of carrier conducts, the coefficient depends on how the relaxation time changes with energy, and not on its length. The second set of values has scattering in proportion to the density of states, which in doped crystals missed measurements by more, nearly always falling short, and sometimes had the wrong sign.", "Doping only moves the Fermi level in the static crystal's bands, which is crude at 10²¹ per cm³. Phonon drag and polarons are left out, and whether the crystal can be so doped or so heated isn't calculated."], "caution": "The crystal's structure or ground state is in some doubt; see the notes after the results.", "values": {"net_doping_per_cm3": [1e+18, 1e+19, 1e+20, 1e+21], "seebeck_coefficient_microvolt_per_K": {"300 K": [-435, -244, -105, -50], "600 K": [-393, -368, -202, -90], "900 K": [-107, -318, -268, -121]}, "seebeck_coefficient_with_scattering_by_density_of_states_microvolt_per_K": {"300 K": [-371, -183, -44, -21], "600 K": [-360, -272, -104, -39], "900 K": [-89, -236, -159, -59]}, "seebeck_coefficient_by_axis_microvolt_per_K": {"a": {"300 K": [-440, -249, -105, -49], "600 K": [-507, -370, -199, -89], "900 K": [-330, -395, -266, -120]}, "c": {"300 K": [-423, -232, -102, -54], "600 K": [-167, -364, -211, -94], "900 K": [139, -165, -275, -124]}}, "conductivity_over_relaxation_time_1e18_per_ohm_m_s": {"300 K": [0.1, 0.99, 8.9, 82], "600 K": [0.13, 0.91, 8.7, 79], "900 K": [0.78, 1.2, 8.4, 76]}, "conductivity_over_relaxation_time_by_axis_1e18_per_ohm_m_s": {"a": {"300 K": [0.11, 1.1, 10, 86], "600 K": [0.13, 1.0, 9.7, 84], "900 K": [0.61, 1.2, 9.1, 80]}, "c": {"300 K": [0.085, 0.83, 6.5, 74], "600 K": [0.13, 0.73, 6.8, 71], "900 K": [1.1, 1.2, 6.9, 67]}}, "undoped_seebeck_coefficient_microvolt_per_K": {"300 K": -56, "600 K": -54, "900 K": -67}, "undoped_seebeck_coefficient_with_scattering_by_density_of_states_microvolt_per_K": {"300 K": -367, "600 K": -141, "900 K": -58}, "undoped_seebeck_coefficient_by_axis_microvolt_per_K": {"a": {"300 K": -715, "600 K": -409, "900 K": -307}, "c": {"300 K": 479, "600 K": 275, "900 K": 174}}, "undoped_conductivity_over_relaxation_time_1e18_per_ohm_m_s": {"300 K": 0.00026, "600 K": 0.084, "900 K": 0.77}, "undoped_conductivity_over_relaxation_time_by_axis_1e18_per_ohm_m_s": {"a": {"300 K": 0.00018, "600 K": 0.06, "900 K": 0.58}, "c": {"300 K": 0.00043, "600 K": 0.13, "900 K": 1.2}}, "undoped_carriers_of_each_sign_per_cm3": {"300 K": 1400000000000000.0, "600 K": 5e+17, "900 K": 5e+18}, "fermi_level_above_the_conduction_band_bottom_eV": {"300 K": [-0.06, 0.0, 0.11, 0.33], "600 K": [-0.18, -0.07, 0.07, 0.31], "900 K": [-0.22, -0.16, 0.02, 0.29]}, "conductivity_mass_in_electron_masses": {"300 K": [0.28, 0.29, 0.31, 0.34], "600 K": [0.31, 0.31, 0.32, 0.35], "900 K": [0.33, 0.33, 0.34, 0.37]}, "seebeck_mass_in_electron_masses": {"300 K": [0.64, 0.65, 0.82, 1.7], "600 K": [0.88, 0.89, 1.1, 1.6], "900 K": [1.1, 1.1, 1.2, 1.5]}, "highest_power_factor_over_relaxation_time_1e10_W_per_m_K2_s": {"300 K": 21, "600 K": 66, "900 K": 110}, "doping_at_that_power_factor_per_cm3": {"300 K": 8e+20, "600 K": 8e+20, "900 K": 8e+20}, "seebeck_coefficient_at_that_power_factor_microvolt_per_K": {"300 K": -57, "600 K": -101, "900 K": -133}, "with_a_coefficient_of_at_least_100_microvolt_per_K": {"highest_power_factor_over_relaxation_time_1e10_W_per_m_K2_s": {"300 K": 10}, "doping_at_that_power_factor_per_cm3": {"300 K": 1e+20}, "seebeck_coefficient_at_that_power_factor_microvolt_per_K": {"300 K": -101}}, "gap_of_these_bands_eV": 0.49}, "structure": {"cell": {"a": 3.886, "c": 22.753}, "sites": [["In", "3a", 0, 0, 0], ["In", "3a", 0, 0, 0.1685], ["Se", "3a", 0, 0, 0.5751], ["S", "3a", 0, 0, 0.7754]], "relaxed_in": "r²SCAN+rVV10", "starting_structure": "a calculated one from the Alexandria database"}, "ground_state": {"method": "r²SCAN+rVV10", "program": "dft", "energy_above_hull_meV_per_atom": 105, "magnetic_order": "none"}, "notes_on_the_results": {"notes": ["The bands are r²SCAN's, corrected by a fit to HSE06's own levels at 59 k-points. Near the edges the fit misses a point that is left out of it by about 1 meV, on average.", "The bands have a gap of 0.49 eV, against a gap of 0.28 eV in r²SCAN with spin–orbit coupling.", "Within 0.3 eV of their bottom, the conduction bands have minima at a point near k = (0.31, 0.31, 1.5) (6 valleys, with one spin), at the zone-boundary point k = (0, 0.5, 1) (3 valleys, 0.13 eV higher), at a point near k = (0.31, 0.31, 1.49) (6 valleys, with one spin, 0.16 eV higher) and at a point near k = (0.38, 0, 0.16) (6 valleys, with one spin, 0.20 eV higher). Here k is in the reciprocal axes of the conventional cell. Valleys with a barrier of under 15 meV between them count as one. Where the coupling parts the spins, a valley that is named for a point may lie beside it.", "The undoped crystal's own electrons and holes change the coefficient by 10 μV/K or more up to 10¹⁸ per cm³ at 600 K and up to 10¹⁹ at 900 K, and the second set's often at heavier doping and lower temperature too. Those values hang on the gap, and on giving electrons and holes the same relaxation time.", "The highest power factor is sought among the dopings of 10¹⁷ to 10²¹ per cm³ that give the coefficient the carriers' own sign, and leave the Fermi level within 0.5 eV of the gap. At 300 K its coefficient is under 100 μV/K in size, so the carriers' own conduction of heat would leave a poor thermoelectric.", "The remaining notes are on the crystal's structure and ground state.", "In r²SCAN+rVV10, a gap as narrow as this crystal's is often half the real one, or less."]}, "run_times": {"this_property": ["r²SCAN single point, 2 runs (4 atoms): 2 s (100 k-points) and 4 s (400 k-points) on 4 vCPUs (Intel Xeon).", "r²SCAN single point with band energies, 3 runs (4 atoms, 256 k-points): from 6 s (bands at 38 k-points) to 10 s (bands at 151 k-points) on 4 vCPUs (Intel Xeon), summing to 23 s.", "r²SCAN+SOC single point with band energies, 4 runs (4 atoms, 242 k-points): from 17 s (bands at 9 k-points) to 33 s (bands at 8 k-points) on 4 vCPUs (Intel Xeon), summing to 1.7 min.", "r²SCAN+SOC single point with band energies, 3 runs (4 atoms, 242 k-points): from 20 s (bands at 123 k-points) to 55 s (bands at 259 k-points) on 16 vCPUs (Intel Xeon), summing to 1.7 min.", "Gaussian-process model of a hybrid's correction to the bands, 3 runs: 1 to 2 s each on 4 vCPUs, summing to 5 s.", "HSE06+SOC single point with band energies, 2 runs (4 atoms, 81 k-points, light settings): 4.2 min (bands at 20 k-points) and 5.4 min (bands at 27 k-points) on 16 vCPUs.", "BoltzTraP2, band interpolation and Boltzmann transport (4 atoms, 6 bands, 603 irreducible k-points): 24 s on 4 vCPUs (Intel Xeon).", "BoltzTraP2, band interpolation and search for valleys (4 atoms, 6 bands, 603 irreducible k-points): 24 s on 4 vCPUs (Intel Xeon).", "Together these used 3.2 vCPU-hours."]}}